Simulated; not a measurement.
{"formula": "Bi2O2Se", "space_group": "C2/c", "property": "surface energy and band edges", "of": {"face": "(1 0 0)", "termination": "Bi, with O at 0.17 Å beneath it as cut"}, "method": {"name": "r²SCAN+rVV10 on a slab, with HSE06 for the band edges that are marked so", "program": "dft", "known_error": "In our tests on ten faces, ionisation energies were on average 0.4 eV off in HSE06 and 0.8 in r²SCAN, and up to 1.1 and 1.7 too low (MgO), and seven faces' affinities 0.3 and 0.4 eV off on average, and up to 0.9 and 1.2; the surface energy is untested."}, "notes": ["Layers, chains or molecules can stay where the learned potential left them, with forces under the limit, so the outer atoms' moves are unsure.", "The slab is bare and stoichiometric. A learned potential (PET-OMat) chose its cut and starting positions, from which r²SCAN+rVV10 relaxed it, with its middle held. A reconstruction may have been missed.", "The remaining notes are on the crystal's structure and ground state.", "Without spin–orbit coupling, the gap in r²SCAN+rVV10 of a compound of Pb, Bi or Po can be far wider than the real one, as it is in PbTe and Bi₂Te₃.", "With spin–orbit coupling a gap in r²SCAN+rVV10 is usually too narrow, so it needn't be nearer the real one than the gap without."], "caution": "The crystal's structure or ground state is in some doubt; see the notes after the results.", "structure": {"cell": {"a": 9.985, "b": 6.789, "c": 6.963, "beta": 123.51}, "sites": [["Bi", "8f", 0.1355, 0.1845, 0.1679], ["O", "8f", 0.1146, 0.0965, 0.4808], ["Se", "4e", 0, 0.576, 0.25]], "relaxed_in": "r²SCAN+rVV10", "starting_structure": "a calculated one from the Alexandria database", "slab": {"atoms": 50, "thickness_A": 20.8, "surface_cell": {"a": 6.79, "b": 6.96, "gamma": 90.0}}}, "values": {"surface_energy_J_per_m2": 0.37, "ionisation_energy_eV": 4.48, "electron_affinity_eV": 3.22, "ionisation_energy_hse06_eV": 4.67, "electron_affinity_hse06_eV": 3.05, "gap_at_face_eV": 1.27, "tensile_surface_stress_averaged_over_directions_N_per_m": 0.5, "outer_atoms_move_out_from_slab_middle_A": {"Bi": -0.07}}, "measured": ["Measured on Bi2O2Se (I4/mmm): ionisation energy 5.1 eV (n-type, valence band level)."], "ground_state": {"method": "r²SCAN+rVV10", "program": "dft", "energy_above_hull_meV_per_atom": 127, "magnetic_order": "none"}, "notes_on_the_results": {"notes": ["The cut breaks only long contacts, 8.5 Bi–O (2.77 Å) and 8.5 Bi–Se (3.44 Å) per nm², for the two new faces together.", "The values leave out spin–orbit coupling, which takes the crystal's gap from 1.27 to 1.09 eV, and can move both band edges.", "The remaining notes are on the crystal's structure and ground state.", "The crystal lies 127 meV per atom above another structure of this formula, one from the Materials Project in space group I4/mmm."]}, "run_times": {"this_property": ["The learned potential PET-OMat, first guess at the structure, which DFT may not use (10 atoms): 8 s on 4 vCPUs (Intel Xeon).", "The learned potential PET-OMat, screening and relaxations of candidate slabs, 3 runs (at most 128 atoms): from 39 s (1 face) to 6.3 min (15 faces) on 16 vCPUs, summing to 8.2 min.", "r²SCAN+rVV10 relaxation in a fixed cell, 6 runs (9 k-points, cell with vacuum): from 19 s (30 atoms, 6 steps) to 45 s (50 atoms, 9 steps) on 16 vCPUs (AMD EPYC), summing to 3.2 min.", "r²SCAN+rVV10 single point, 6 runs (cell with vacuum): from 11 s (30 atoms, 9 k-points) to 25 s (50 atoms, 12 k-points) on 16 vCPUs (AMD EPYC), summing to 1.7 min.", "r²SCAN+rVV10 single point, 6 runs: from 12 s (10 atoms, 54 k-points) to 33 s (30 atoms, 4 k-points, cell with vacuum) on 4 vCPUs (AMD EPYC), summing to 2.3 min.", "r²SCAN+rVV10 single point with band energies, 3 runs (cell with vacuum): from 44 s (50 atoms, 9 k-points, bands at 16 k-points) to 48 s (50 atoms, 12 k-points, bands at 20 k-points) on 16 vCPUs (AMD EPYC), summing to 2.3 min.", "r²SCAN+rVV10 single point with band energies, 2 runs (10 atoms, bands at 1 k-point): 11 s (36 k-points) and 16 s (80 k-points) on 4 vCPUs (AMD EPYC).", "HSE06 single point with band energies (10 atoms, 80 k-points, bands at 8 k-points): 28 s on 16 vCPUs (AMD EPYC).", "HSE06 single point, 3 runs (30 atoms, 4 k-points, cell with vacuum): 4.5 to 4.8 min each on 16 vCPUs (AMD EPYC), summing to 14 min.", "Together these used 8.2 vCPU-hours.", "These runs were for 3 cuts of its faces together."]}}